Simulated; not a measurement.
{"formula": "DyCd", "space_group": "Pm-3m", "property": "relaxed structure and formation energy", "method": {"name": "r²SCAN", "program": "our DFT code", "known_error": "On compounds of trivalent lanthanides with 4f in the core in our tests, it missed measured volumes by 1.5% and five formation enthalpies by 0.1 eV per atom on average. Its competing phases and elements may have used one too. Put on one zero, their energies agreed within 0.13 meV per atom in nine of ten, but about one magnetic run in fifty ended in another state."}, "notes": ["A learned potential took the relaxation's first steps, and DFT finished it. No distortion of lower symmetry was looked for, except any that an order of spins or orbitals brings, so the crystal may be unstable against one.", "The hull is built from a list of measured and predicted phases of these elements, in the same method. Most of those were relaxed by a learned potential and then loosely by DFT, which in a few left the potential's cell as it was.", "The states at the Fermi level are averaged over about 0.1 eV.", "Dy is calculated as trivalent, with its 4f electrons held in the core, so their moment and levels are left out. Its PAW file is pslibrary's, regenerated with an added f projector that was set by agreement with VASP."], "structure": {"cell": {"a": 3.72}, "sites": [["Dy", "1a", 0, 0, 0], ["Cd", "1b", 0.5, 0.5, 0.5]], "relaxed_in": "r²SCAN", "before_relaxation": {"source": "a calculated one from the Materials Project", "space_group": "Pm-3m", "cell": {"a": 3.723}, "sites": [["Dy", "1a", 0, 0, 0], ["Cd", "1b", 0.5, 0.5, 0.5]]}}, "values": {"formation_energy_eV_per_atom": -0.377, "energy_above_hull_meV_per_atom": 0, "band_gap_eV": 0.0, "states_at_fermi_level_per_eV_per_atom": 0.93, "unenhanced_sommerfeld_coefficient_mJ_per_K2_per_mol_of_atoms": 2.18, "density_g_per_cm3": 8.87, "volume_Å3_per_atom": 25.73, "magnetic_order_without_4f_moments": "none", "dimensions_of_bonding": 3, "is_polar": false, "nearest_neighbours_Å": {"Dy–Cd": 3.22}, "neighbours": {"Dy": "8 Cd at 3.22 Å and 6 Dy at 3.72 Å", "Cd": "8 Dy at 3.22 Å and 6 Cd at 3.72 Å"}, "lowest_mixture_of_other_formulas": [{"formula": "Dy3Cd4", "space_group": "R-3", "share_of_atoms": 0.7, "formation_energy_eV_per_atom": -0.345, "structure_is_from": "Alexandria"}, {"formula": "Dy2Cd", "space_group": "Pnma", "share_of_atoms": 0.3, "formation_energy_eV_per_atom": -0.269, "structure_is_from": "OQMD"}], "energy_above_that_mixture_meV_per_atom": -55}, "notes_on_the_results": {"notes": ["The formation energy is relative to hcp Dy (with weak ferromagnetic 5d moments in r²SCAN; another order or stacking of that metal may lie slightly lower) and hcp Cd.", "No other structure of this formula was found to lie lower.", "The relaxed crystal is itself among the listed phases, one from the Materials Project, and the Materials Project or the COD lists a sample in its space group.", "Formation energies here have false steps from one lanthanide to the next. The energy above the hull mostly cancels these steps. These calculations overstate the lanthanides' contraction. In our r²SCAN tests against measured cells, insulators' volumes were typically 2% too large with Pr or Nd and 1 to 2% too small with Dy to Tm, against 0.5% too large with Y, La or Lu.", "No lower state came from starting with parallel or opposed spins.", "In r²SCAN the crystal came out without moments, but a metal with much Dy can have a lower state with weak 5d moments, as the element has. Its formation energy, and any height above the hull, would then be slightly too high."]}, "run_times": {"relaxation_and_ground_state": ["The learned potential PET-OMat, first guess at the structure, which DFT may not use (2 atoms): 12 s on 4 vCPUs (AMD EPYC).", "Our DFT code, r²SCAN single point, 9 runs: from 5 s (2 atoms, 1,458 k-points, light settings) to 13 s (4 atoms, 1,024 k-points, spin-polarised, light settings) on 4 vCPUs (AMD EPYC), summing to 66 s.", "Our DFT code, r²SCAN relaxation, 2 runs (2 atoms, 5 steps): 10 s (4,394 k-points) and 12 s (2,048 k-points) on 4 vCPUs (AMD EPYC).", "Our DFT code, r²SCAN single point with band energies (2 atoms, 864 k-points, bands at 146 k-points): 5 s on 4 vCPUs (AMD EPYC).", "Together these used 7.0 vCPU-minutes."]}}